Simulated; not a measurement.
{"formula": "Rh5GeB2", "space_group": "Immm", "property": "plasma frequency and Fermi velocity", "method": {"name": "r²SCAN", "program": "The DFT code and BoltzTraP2 26.3.1", "known_error": "In our tests on 28 metals, its plasma frequencies missed the measured ones by 13% in the median and were mostly too high, most of all in the magnets Fe and FeSn, at 1.7 and 2.6 times the measured."}, "notes": ["BoltzTraP2 interpolated the bands from 2349 irreducible k-points. The sums over the Fermi surface are at 300 K, without spin–orbit coupling. The plasma frequency is Drude's, unscreened. All electrons are taken to have one mean free path λ, which isn't calculated. Correlations that make electrons heavier are left out."], "structure": {"cell": {"a": 3.15, "b": 5.457, "c": 11.503}, "sites": [["Rh", "2a", 0, 0, 0], ["Rh", "8l", 0, 0.2537, 0.3481], ["Ge", "2d", 0.5, 0, 0.5], ["B", "4i", 0, 0, 0.2006]], "relaxed_in": "r²SCAN", "starting_structure": "a calculated one from the Alexandria database"}, "values": {"plasma_frequency_eV": 3.42, "rms_fermi_velocity_1e5_m_per_s": 3.35, "resistivity_times_mean_free_path_1e-16_ohm_m2": 15.0, "lowest_plasma_frequency_eV": 2.71, "highest_plasma_frequency_eV": 4.13, "resistivity_times_mean_free_path_along_best_axis_1e-16_ohm_m2": 11.2, "resistivity_times_mean_free_path_along_worst_axis_1e-16_ohm_m2": 22.0}, "ground_state": {"method": "r²SCAN", "program": "dft", "energy_above_hull_meV_per_atom": 85, "magnetic_order": "none"}, "notes_on_the_results": {"notes": ["The plasma frequency is 4.13 eV along a, 3.27 along c and 2.71 along b, with a root mean square of 3.42. On their own k-mesh, these sums have 0.49 states per eV and atom at the Fermi level.", "The resistivity times λ is 11.2 × 10⁻¹⁶ Ω m² along a, 15.4 along c and 22.0 along b, with a harmonic mean of 15.0."]}, "run_times": {"this_property": ["r²SCAN single point with band energies (8 atoms, 480 k-points, bands at 149 k-points): 19 s on 4 vCPUs (Intel Xeon).", "r²SCAN single point with band energies, 7 runs (8 atoms, 480 k-points): from 9 s (bands at 320 k-points) to 18 s (bands at 1,174 k-points) on 16 vCPUs (AMD EPYC), summing to 78 s.", "BoltzTraP2, band interpolation and Boltzmann transport, 4 runs (8 atoms, 6 bands): from 3 s (149 irreducible k-points) to 33 s (2,349 irreducible k-points) on 4 vCPUs (AMD EPYC), summing to 48 s.", "Together these used 25 vCPU-minutes."]}}